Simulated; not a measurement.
{"material": "C2/m NbAs₂(20-1) on P-62m Pd₂Si(10-10)", "family": "joints between two conductors", "design": {"substrate": "Pd2Si", "film": "NbAs2", "fit": 1}, "method": "One abrupt interface between two stoichiometric slabs in vacuum, at 0 K, with the film strained to the substrate. Indices are on the axes of each space group's standard setting. Each crystal was relaxed beforehand in r²SCAN+rVV10 in VASP. The learned potential PET-MAD ranked its faces and endings, and with D3 chose the arrangement, and but for magnetic metals and some other magnets set the film's thinning and inner displacements and each slab's far face, which DFT holds as they are. r²SCAN+rVV10 in our DFT code (PAW, 480 eV, dipole correction) relaxed up to 6 Å on each side of the interface, and the same atoms of each slab alone, for up to three pairs of endings. The values are those of the pair whose joined cell has the lowest energy in that DFT, once their unlike far faces are allowed for. The joined cells have the same atoms, and what one far face costs more than another is taken from single points of the same method, on slabs as wide as one repeat of the ending, which have those far faces, as the potential relaxed them, under the same top.", "check_against_measurements": {"summary": "The works were compared with published values for 30 pairs. The 6 pairs of solid elements, whose values rest on estimated surface energies, were 0.27 J/m² off (root mean square), but the 24 of a metal on a carbide, nitride or boride, mostly measured as liquid drops and then raised by 28% (the median by which the solid metals' calculated surface energies exceed their liquids' measured surface tensions), were 1.3 J/m² too high on average, and their differences hardly beat predicting none (1.15 against 1.26 J/m²). The work functions of 41 faces, nearly all of elements, were 0.31 eV off, and 0.11 eV too low on average. Works between other compounds, and the distance, are unchecked. About a fifth of the library was added after this comparison: most of its magnets, ordered alloys and semimetals, every crystal of over 24 atoms, and those with Pr, Nd or a noble gas.", "properties": {"work of separation": {"bar": "missed, with an error in a change of 1.18 J/m², against a bar of 0.45 and 1.44 for predicting no change", "least_change_taken_as_resolved": "1.45 J/m²"}, "contact potential": {"bar": "missed, with an error in a change of 0.41 eV, against a bar of 0.30 and 0.82 for predicting no change", "least_change_taken_as_resolved": "0.45 eV"}}}, "warnings": ["Nothing tests how far the two crystals would react in time, or whether this interface could be grown. Other faces, endings or oxygen contents can give very different values."], "caution": "Some of these results are doubtful; see the notes after them.", "substrate": {"formula": "Pd2Si", "space_group": "P-62m", "lattice_lengths_A": [6.466, 6.466, 3.492], "face": "(10-10)", "cells_in_the_ending": 1, "outer_planes_before_relaxing": "Pd, Si at 0.3 Å, Pd at 0.7 Å, Pd₂Si at 2.2 Å", "on_the_relaxed_bare_face": "each element's outermost atom lies at a depth of 0.0 Å for Pd and 0.3 Å for Si", "bare_work_function_eV": 4.76}, "film": {"formula": "NbAs2", "space_group": "C2/m", "lattice_lengths_A": [9.362, 3.405, 7.82], "face": "(20-1)", "cells_in_the_ending": 1, "outer_planes_before_relaxing": "As₂, Nb at 0.8 Å, Nb at 1.9 Å, As₂ at 2.6 Å", "on_the_relaxed_bare_face": "each element's outermost atom lies at a depth of 0.0 Å for As and 0.8 Å for Nb", "note": "The lattice lengths are the unstrained crystal's, and the bare levels the strained film's.", "bare_work_function_eV": 5.19}, "fit": "4 cells of NbAs₂(20-1) on 4 of Pd₂Si(10-10), with [112] along [0001], in 90.3 Å² and 180 atoms; the film is strained by −0.6% and −2.7% in the plane and +1.0% along its normal", "values": {"work_of_separation_J_per_m2": 2.17, "shortest_distance_across_A": 2.43, "contact_potential_eV": 0.43}, "standard_errors": {"work_of_separation_J_per_m2": 0.04, "contact_potential_eV": 0.03, "shortest_distance_across_A": 0.03}, "definitions": {"work_of_separation_J_per_m2": "The energy to part the interface into two relaxed slabs, with the film still strained.", "shortest_distance_across_A": "The shortest distance between an atom of the substrate and one of the film.", "contact_potential_eV": "The film's work function less the substrate's, on the bare faces that join.", "standard_errors": "Rough allowances for tied endings, a field in a slab, charge in r²SCAN's bands or a semimetal's gap on the k-mesh. They aren't statistical, and leave out the method's own error."}, "search": ["the learned potential PET-MAD, with D3's dispersion, relaxed 48 placings of 3 pairs of endings, and has a work of separation of 2.53 J/m² for this one", "Pd₂Si ends, before relaxing and in one cell of its face, in Pd, Si at 0.3 Å, Pd at 0.7 Å, Pd₂Si at 2.2 Å", "NbAs₂ ends, before relaxing and in one cell of its face, in As₂, Nb at 0.8 Å, Nb at 1.9 Å, As₂ at 2.6 Å"], "other_endings": null, "bonding": "shortest distance across 2.43 Å (As–Si, the film's atom first); contacts within 1.17 times their covalent radii and 0.7 Å of both atoms' shortest: As–Si 4.4 per nm² at 2.43–2.67 Å, As–Pd 14.4 per nm² at 2.45–3.01 Å, Nb–Pd 3.3 per nm² at 2.85–3.18 Å", "structure": {"cell_A": [[-6.983, 0.0, 0.0], [-3.492, -12.931, 0.0], [0.0, 0.0, 43.2]], "symbols": "Pd Si Pd Pd Pd Si Pd Si Pd Pd Si Pd Pd Pd Si Pd Si Pd Pd Si Pd Pd Pd Si Pd Si Pd Pd Si Pd Pd Pd Si Pd Si Pd Pd Si Pd Pd Pd Si Pd Si Pd Pd Si Pd Pd Pd Si Pd Si Pd Pd Si Pd Pd Pd Si Pd Si Pd Pd Si Pd Pd Pd Si Pd Si Pd Pd Si Pd Pd Pd Si Pd Si Pd Pd Si Pd Pd Pd Si Pd Si Pd Pd Si Pd Pd Pd Si Pd Si Pd Pd Si Pd Pd Pd Si Pd Si Pd As As Nb Nb As As As As Nb Nb As As As As Nb Nb As As As As Nb Nb As As As As Nb Nb As As As As Nb Nb As As As As Nb Nb As As As As Nb Nb As As As As Nb Nb As As As As Nb Nb As As As As Nb Nb As As As As Nb Nb As As", "substrate_atoms": 108, "positions_from_the_learned_potential_A": [[-6.99, -1.69, 7.03], [-5.24, -3.3, 7.29], [-5.24, -5.7, 7.51], [-6.98, -3.97, 8.99], [-5.24, -1.69, 9.16], [-6.99, -6.48, 8.97], [-5.24, -5.61, 10.51], [-5.23, -3.26, 10.93], [-6.98, -1.22, 11.3], [-6.98, -4.5, 12.42], [-5.24, -0.0, 12.76], [-5.24, -2.38, 13.14], [-6.98, -0.69, 14.63], [-5.24, -4.95, 14.63], [-6.98, -3.23, 14.63], [-5.24, -2.38, 16.11], [-5.24, -6.47, 16.49], [-6.98, -4.5, 16.83], [-7.0, -1.19, 17.93], [-5.26, -3.26, 18.29], [-5.25, -5.6, 18.75], [-6.94, -3.96, 20.27], [-5.27, -1.69, 20.04], [-6.96, -6.48, 20.25], [-5.15, -5.7, 21.83], [-5.17, -3.36, 21.93], [-6.84, -1.71, 22.31], [-3.5, -1.69, 7.03], [-1.75, -3.3, 7.29], [-1.75, -5.7, 7.51], [-3.49, -3.97, 8.99], [-1.75, -1.69, 9.16], [-3.49, -6.48, 8.97], [-1.75, -5.61, 10.51], [-1.74, -3.26, 10.93], [-3.49, -1.22, 11.3], [-3.49, -4.5, 12.42], [-1.75, -0.0, 12.76], [-1.75, -2.38, 13.14], [-3.49, -0.69, 14.63], [-1.75, -4.95, 14.63], [-3.49, -3.23, 14.63], [-1.75, -2.38, 16.11], [-1.75, -6.47, 16.49], [-3.49, -4.5, 16.83], [-3.48, -1.2, 17.95], [-1.71, -3.24, 18.32], [-1.71, -5.59, 18.77], [-3.49, -3.94, 20.2], [-1.71, -1.69, 20.13], [-3.49, -6.47, 20.2], [-1.76, -5.67, 21.72], [-1.76, -3.27, 21.91], [-3.63, -1.55, 22.17], [-6.99, -8.15, 7.03], [-5.24, -9.76, 7.29], [-5.24, -12.16, 7.51], [-6.98, -10.44, 8.99], [-5.24, -8.16, 9.16], [-3.49, -0.01, 8.97], [-5.24, -12.07, 10.51], [-5.23, -9.72, 10.93], [-6.98, -7.68, 11.3], [-6.98, -10.97, 12.42], [-5.24, -6.47, 12.76], [-5.24, -8.84, 13.14], [-6.98, -7.15, 14.63], [-5.24, -11.41, 14.63], [-6.98, -9.7, 14.63], [-5.24, -8.84, 16.11], [-5.24, -12.93, 16.49], [-6.98, -10.97, 16.83], [-6.99, -7.7, 17.95], [-5.23, -9.75, 18.3], [-5.24, -12.07, 18.78], [-7.0, -10.44, 20.31], [-5.21, -8.19, 20.04], [-7.01, -12.93, 20.23], [-5.27, -12.26, 21.87], [-5.24, -9.83, 21.93], [-6.89, -8.05, 22.18], [-3.5, -8.15, 7.03], [-8.73, -9.76, 7.29], [-8.73, -12.16, 7.51], [-3.49, -10.44, 8.99], [-8.73, -8.16, 9.16], [-6.99, -0.01, 8.97], [-8.73, -12.07, 10.51], [-8.72, -9.72, 10.93], [-3.49, -7.68, 11.3], [-3.49, -10.97, 12.42], [-8.73, -6.47, 12.76], [-8.73, -8.84, 13.14], [-3.49, -7.15, 14.63], [-8.73, -11.41, 14.63], [-3.49, -9.7, 14.63], [-8.73, -8.84, 16.11], [-8.73, -12.93, 16.49], [-3.49, -10.97, 16.83], [-3.48, -7.66, 17.93], [-8.72, -9.71, 18.32], [-8.74, -12.05, 18.77], [-3.51, -10.46, 20.31], [-8.75, -8.18, 20.12], [-10.46, -12.92, 20.31], [-8.76, -12.12, 21.93], [-8.78, -9.73, 22.03], [-3.57, -8.07, 22.22], [-2.51, -2.59, 36.17], [-5.81, -1.64, 35.98], [-1.11, -0.51, 35.35], [-3.83, -1.18, 34.23], [-6.15, -0.05, 33.64], [-1.48, -2.32, 33.41], [-3.57, -1.14, 31.53], [-6.78, -0.19, 31.31], [-1.24, -2.28, 30.69], [-8.32, -12.64, 29.57], [-6.27, -1.8, 28.96], [-2.49, -0.86, 28.74], [-8.06, -12.6, 26.85], [-6.89, -1.93, 26.59], [-2.25, -0.82, 26.03], [-4.93, -1.44, 24.88], [-0.33, -0.26, 24.24], [-2.65, -2.72, 24.16], [-6.88, -12.29, 36.17], [-3.19, -11.33, 35.98], [-5.47, -10.2, 35.35], [-8.2, -10.88, 34.23], [-3.53, -9.75, 33.64], [-5.85, -12.02, 33.41], [-7.93, -10.84, 31.53], [-4.16, -9.88, 31.31], [-5.61, -11.98, 30.69], [-9.19, -9.41, 29.57], [-3.65, -11.5, 28.96], [-6.85, -10.56, 28.75], [-8.9, -9.37, 26.88], [-4.26, -11.66, 26.62], [-6.57, -10.53, 26.03], [-9.27, -11.21, 24.89], [-4.59, -10.07, 24.24], [-6.98, -12.32, 24.0], [-7.75, -9.05, 36.17], [-4.06, -8.1, 35.98], [-6.34, -6.97, 35.35], [-2.09, -7.65, 34.23], [-4.41, -6.52, 33.64], [-6.72, -8.79, 33.41], [-8.81, -7.61, 31.53], [-5.04, -6.65, 31.31], [-6.48, -8.75, 30.69], [-3.08, -6.18, 29.57], [-4.53, -8.27, 28.96], [-7.73, -7.32, 28.74], [-2.83, -6.12, 26.88], [-5.15, -8.42, 26.66], [-7.44, -7.25, 26.04], [-3.19, -7.96, 25.02], [-5.44, -6.88, 24.1], [-7.86, -9.09, 24.24], [-1.64, -5.82, 36.17], [-4.94, -4.87, 35.98], [-7.22, -3.74, 35.35], [-2.96, -4.41, 34.23], [-5.28, -3.28, 33.64], [-7.59, -5.55, 33.41], [-2.7, -4.37, 31.53], [-5.91, -3.42, 31.31], [-7.35, -5.52, 30.69], [-3.95, -2.94, 29.57], [-5.4, -5.04, 28.96], [-1.62, -4.09, 28.76], [-3.72, -2.91, 26.84], [-6.02, -5.16, 26.64], [-1.37, -4.05, 26.05], [-4.12, -4.76, 24.9], [-6.4, -3.5, 24.27], [-1.82, -5.89, 24.17]], "relaxed_positions_A": [[-6.99, -1.69, 7.03], [-5.24, -3.3, 7.29], [-5.24, -5.7, 7.51], [-6.98, -3.97, 8.99], [-5.24, -1.69, 9.16], [-6.99, -6.48, 8.97], [-5.24, -5.61, 10.51], [-5.23, -3.26, 10.93], [-6.98, -1.22, 11.3], [-6.98, -4.5, 12.42], [-5.24, 0.0, 12.76], [-5.24, -2.38, 13.14], [-6.98, -0.69, 14.63], [-5.24, -4.95, 14.63], [-6.98, -3.23, 14.63], [-5.24, -2.38, 16.11], [-5.24, -6.47, 16.49], [-6.98, -4.5, 16.83], [-7.0, -1.18, 17.95], [-5.26, -3.25, 18.3], [-5.25, -5.59, 18.76], [-6.95, -3.94, 20.27], [-5.24, -1.69, 20.05], [-6.97, -6.47, 20.26], [-5.18, -5.71, 21.81], [-5.16, -3.37, 21.93], [-6.83, -1.72, 22.3], [-3.5, -1.69, 7.03], [-1.75, -3.3, 7.29], [-1.75, -5.7, 7.51], [-3.49, -3.97, 8.99], [-1.75, -1.69, 9.16], [-3.49, -6.48, 8.97], [-1.75, -5.61, 10.51], [-1.74, -3.26, 10.93], [-3.49, -1.22, 11.3], [-3.49, -4.5, 12.42], [-1.75, 0.0, 12.76], [-1.75, -2.38, 13.14], [-3.49, -0.69, 14.63], [-1.75, -4.95, 14.63], [-3.49, -3.23, 14.63], [-1.75, -2.38, 16.11], [-1.75, -6.47, 16.49], [-3.49, -4.5, 16.83], [-3.47, -1.15, 17.95], [-1.75, -3.23, 18.32], [-1.73, -5.58, 18.78], [-3.49, -3.94, 20.21], [-1.73, -1.69, 20.15], [-3.49, -6.47, 20.2], [-1.76, -5.67, 21.75], [-1.74, -3.27, 21.96], [-3.65, -1.53, 22.23], [-6.99, -8.15, 7.03], [-5.24, -9.76, 7.29], [-5.24, -12.16, 7.51], [-6.98, -10.44, 8.99], [-5.24, -8.16, 9.16], [-3.49, -0.01, 8.97], [-5.24, -12.07, 10.51], [-5.23, -9.72, 10.93], [-6.98, -7.68, 11.3], [-6.98, -10.97, 12.42], [-5.24, -6.47, 12.76], [-5.24, -8.84, 13.14], [-6.98, -7.15, 14.63], [-5.24, -11.41, 14.63], [-6.98, -9.7, 14.63], [-5.24, -8.84, 16.11], [-5.24, -12.93, 16.49], [-6.98, -10.97, 16.83], [-7.0, -7.66, 17.95], [-5.25, -9.73, 18.29], [-5.22, -12.05, 18.8], [-6.99, -10.43, 20.28], [-5.23, -8.18, 20.05], [-7.0, -12.92, 20.23], [-5.29, -12.24, 21.87], [-5.25, -9.81, 21.93], [-6.92, -8.08, 22.24], [-3.5, -8.15, 7.03], [-8.73, -9.76, 7.29], [-8.73, -12.16, 7.51], [-3.49, -10.44, 8.99], [-8.73, -8.16, 9.16], [-6.99, -0.01, 8.97], [-8.73, -12.07, 10.51], [-8.72, -9.72, 10.93], [-3.49, -7.68, 11.3], [-3.49, -10.97, 12.42], [-8.73, -6.47, 12.76], [-8.73, -8.84, 13.14], [-3.49, -7.15, 14.63], [-8.73, -11.41, 14.63], [-3.49, -9.7, 14.63], [-8.73, -8.84, 16.11], [-8.73, -12.93, 16.49], [-3.49, -10.97, 16.83], [-3.48, -7.63, 17.94], [-8.73, -9.7, 18.32], [-8.75, -12.04, 18.78], [-3.51, -10.45, 20.32], [-8.74, -8.17, 20.12], [-10.46, -12.94, 20.33], [-8.72, -12.1, 21.94], [-8.79, -9.73, 22.03], [-3.55, -8.08, 22.22], [-2.51, -2.6, 36.23], [-5.8, -1.65, 36.05], [-1.1, -0.52, 35.41], [-3.83, -1.19, 34.3], [-6.15, -0.06, 33.7], [-1.48, -2.33, 33.48], [-3.56, -1.15, 31.59], [-6.78, -0.2, 31.37], [-1.24, -2.3, 30.76], [-8.31, -12.65, 29.64], [-6.27, -1.82, 29.02], [-2.48, -0.87, 28.81], [-8.07, -12.62, 26.89], [-6.9, -1.95, 26.64], [-2.24, -0.83, 26.07], [-4.93, -1.47, 24.95], [-0.29, -0.28, 24.25], [-2.65, -2.72, 24.22], [-6.87, -12.3, 36.23], [-3.18, -11.35, 36.05], [-5.46, -10.22, 35.41], [-8.19, -10.89, 34.3], [-3.53, -9.76, 33.7], [-5.84, -12.03, 33.48], [-7.93, -10.85, 31.59], [-4.16, -9.9, 31.37], [-5.6, -11.99, 30.76], [-9.18, -9.42, 29.64], [-3.65, -11.51, 29.02], [-6.84, -10.57, 28.81], [-8.92, -9.39, 26.93], [-4.27, -11.68, 26.67], [-6.57, -10.53, 26.08], [-9.28, -11.21, 24.95], [-4.58, -10.04, 24.26], [-6.99, -12.35, 24.05], [-7.75, -9.06, 36.23], [-4.06, -8.11, 36.05], [-6.34, -6.98, 35.41], [-2.08, -7.66, 34.3], [-4.4, -6.53, 33.7], [-6.71, -8.8, 33.48], [-8.8, -7.62, 31.59], [-5.03, -6.66, 31.37], [-6.47, -8.76, 30.76], [-3.07, -6.19, 29.64], [-4.52, -8.28, 29.02], [-7.72, -7.33, 28.81], [-2.83, -6.15, 26.93], [-5.16, -8.43, 26.71], [-7.44, -7.26, 26.07], [-3.2, -7.97, 25.05], [-5.42, -6.87, 24.11], [-7.85, -9.12, 24.28], [-1.64, -5.83, 36.23], [-4.93, -4.88, 36.05], [-7.21, -3.75, 35.41], [-2.95, -4.43, 34.3], [-5.27, -3.3, 33.7], [-7.59, -5.57, 33.48], [-2.69, -4.38, 31.59], [-5.9, -3.43, 31.37], [-7.35, -5.53, 30.76], [-3.94, -2.96, 29.64], [-5.39, -5.05, 29.02], [-1.61, -4.1, 28.82], [-3.73, -2.92, 26.91], [-6.04, -5.17, 26.69], [-1.39, -4.06, 26.1], [-4.13, -4.77, 24.96], [-6.38, -3.54, 24.3], [-1.81, -5.89, 24.18]], "largest_force_eV_per_A": 0.056}, "notes_on_the_results": {"warnings": ["NbAs₂ has few states at its Fermi level, which its faces, strain or doping can therefore move, and it's calculated without spin–orbit coupling.", "The comparison with measurements ranked the pairs of endings by their works of separation less the learned potential's costs of cutting their faces, and wasn't repeated with this ranking.", "Another pair of endings ties with the first in this ranking, so its values could have come first."], "why_null": "Values of other_endings that aren't known to be sound are left out."}, "run_times": ["structure search with the learned potential PET-MAD and D3 (180 atoms): 265 s on 16 vCPUs (AMD EPYC).", "r²SCAN+rVV10 relaxation of a slab in our DFT code, 7 runs (72 to 180 atoms): 131 to 1,101 s each on 16 vCPUs (AMD EPYC).", "r²SCAN+rVV10 single point of a slab in our DFT code, 3 runs (180 atoms): 571 to 1,194 s each on 60 vCPUs (AMD EPYC, Intel Xeon).", "r²SCAN+rVV10 single point of a slab in our DFT code, 4 runs (72 to 108 atoms): 259 to 904 s each on 16 vCPUs (AMD EPYC, Intel Xeon).", "r²SCAN+rVV10 single points of two or three slabs that differ in their far faces, for the ranking, in our DFT code, 2 runs (27 to 36 atoms): 296 to 324 s each on 16 vCPUs (Intel Xeon)."]}